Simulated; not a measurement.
{"formula": "GeO2", "space_group": "P3_121", "property": "a dopant's or impurity's charge states, levels and formation energy", "of": {"defect": "Ca on Ge's site"}, "series": ["Guests on Ge's site in GeO2 (P3_121)", "Ca on Ge's site in different crystals"], "results": {"r²SCAN": {"method": {"name": "r²SCAN supercell at one k-point, searched from several starting structures in PBEsol, corrected for its size, and set against HSE06's band edges", "program": "VASP 6.6.1 for the supercells and the alignment of the band edges, and our DFT code for the host's permittivities, gap in HSE06 and competing phases, with our own scripts for the search, the relaxations and the size correction", "known_error": "As it's run here, against 16 measured levels of s and p elements on a site (12 in Si or Ge), this method was 0.09 eV off on average, or 7% of the gap (34% at worst), where guessing mid-gap is 31% off. That passed our mark. It gave no value for 2 more. The tests of the method as it's run here weren't blind: the calculation, and our rules for which values count, were refined after results on those cases had been seen, though nothing was fitted to them. Formation energies were checked only for 8 interstitial 3d metals in Si, and were 0.43 eV (16%) from measured ones on average, and mostly too low.", "formation_energies": "They are VASP's, and aren't shifted to our DFT code's, since no repeat in that code gave one. Only one of the host's elements is set by our DFT code's formation energy of the host. VASP's PAW files here are lighter, and on 247 binary compounds such files' formation energies differed from our DFT code's by 2% on average, but by up to 0.6 eV an ion in oxides."}, "values": {"stable_charges": null, "transition_levels": null, "formation_energy_with_fermi_level_at_valence_band_top_eV": null, "formation_energy_with_fermi_level_in_mid_gap_eV": null}}, "HSE06": {"method": {"name": "HSE06 supercell at one k-point, with the atoms relaxed from where r²SCAN left them after a search in PBEsol, and also from where the other hybrid did, and corrected for its size", "program": "Our DFT code, after the semilocal runs in VASP 6.6.1, with our own scripts for the search, the relaxations and the size correction", "known_error": "As it's run here, against 18 measured levels of s and p elements on a site (13 in Si or Ge), this method was 0.08 eV off on average, or 9% of the gap (36% at worst), and mostly too high, where guessing mid-gap is 32% off. That passed our mark. The tests of the method as it's run here weren't blind: the calculation, and our rules for which values count, were refined after results on those cases had been seen, though nothing was fitted to them."}, "values": {"stable_charges": null, "transition_levels": null}}, "DD-RSH-CAM": {"method": {"name": "DD-RSH-CAM supercell at one k-point, with the atoms relaxed from where r²SCAN left them after a search in PBEsol, and also from where the other hybrid did, and corrected for its size", "program": "Our DFT code, after the semilocal runs in VASP 6.6.1, with our own scripts for the search, the relaxations and the size correction", "known_error": "As it's run here, against 16 measured levels of s and p elements on a site (13 in Si or Ge), this method was 0.10 eV off on average, or 10% of the gap (42% at worst), and mostly too high, where guessing mid-gap is 31% off. That passed our mark. It gave no value for 2 more. The tests of the method as it's run here weren't blind: the calculation, and our rules for which values count, were refined after results on those cases had been seen, though nothing was fitted to them."}, "values": {"stable_charges": null, "transition_levels": null}}}, "explaining_quantities": {"about": "These are for the first supercell, and the charges that came out stable, except those whose energy is only an estimate. Each functional relaxes from the last one's structure, and stops once it's predicted to gain under 8 meV more (16 in r²SCAN, after its first step), so distances may be a few hundredths of an Å off its own minimum, or still the last one's. One k-point can split bonds that should be equal, by as much as 6% for a soft centre in a narrow gap, and so a splitting of that size doesn't show a real distortion. A guest's move off its site may be false too. Orbitals are Kohn–Sham ones at the supercell's one k-point, which misses the band edges, and count from that functional's own valence-band top with no correction for the cell's charge, so they aren't transition levels. The nearest atoms needn't all be bonded.", "host_band_edges_on_r²SCAN's_structure_with_the_mean_potentials_aligned": {"r²SCAN": {"valence_band_top_eV": 0.0, "conduction_band_bottom_eV": 4.24}, "HSE06": {"valence_band_top_eV": -0.88, "conduction_band_bottom_eV": 4.61}}, "r²SCAN": {"moments_and_shares": "within VASP's atomic spheres", "nearest_atoms_of_the_replaced_atom_Å": {"O": [1.76, 1.76, 1.77, 1.77]}, "by_charge": {"+4": {"is_settled": false, "nearest_atoms_Å": {"O": [2.23, 2.37, 2.42, 2.52, 2.52, 2.57]}, "guest_off_its_site_Å": 2.23, "largest_move_of_a_host_atom_Å": 1.93, "the_cell's_moment_μB": 2, "moment_on_the_guest_μB": 0.0, "highest_filled_orbital": {"eV": 0.64, "percent_on_the_guest": 1}, "lowest_empty_orbital": {"eV": 1.88, "percent_on_the_guest": 1}}, "+3": {"is_settled": false, "nearest_atoms_Å": {"O": [2.21, 2.23, 2.37, 2.44, 2.6]}, "guest_off_its_site_Å": 2.11, "largest_move_of_a_host_atom_Å": 2.06, "the_cell's_moment_μB": 1, "moment_on_the_guest_μB": 0.0, "highest_filled_orbital": {"eV": 1.75, "percent_on_the_guest": 1}, "lowest_empty_orbital": {"eV": 3.2, "percent_on_the_guest": 1}}, "0": {"is_settled": false, "nearest_atoms_Å": {"O": [2.3, 2.31, 2.53, 2.57, 2.7, 2.75, 2.8]}, "guest_off_its_site_Å": 1.43, "largest_move_of_a_host_atom_Å": 1.04, "the_cell's_moment_μB": 0, "highest_filled_orbital": {"eV": 0.59, "percent_on_the_guest": 0}, "lowest_empty_orbital": {"eV": 4.09, "percent_on_the_guest": 0}}, "-1": {"is_settled": false, "nearest_atoms_Å": {"O": [2.28, 2.29, 2.33, 2.33]}, "guest_off_its_site_Å": 1.11, "largest_move_of_a_host_atom_Å": 1.01, "the_cell's_moment_μB": 1, "moment_on_the_guest_μB": -0.01, "highest_filled_orbital": {"eV": 0.85, "percent_on_the_guest": 1}, "lowest_empty_orbital": {"eV": 2.31, "percent_on_the_guest": 0}}, "-2": {"is_settled": false, "nearest_atoms_Å": {"O": [2.21, 2.21, 2.3, 2.3]}, "guest_off_its_site_Å": 0.17, "largest_move_of_a_host_atom_Å": 0.66, "the_cell's_moment_μB": 0, "highest_filled_orbital": {"eV": 1.04, "percent_on_the_guest": 1}, "lowest_empty_orbital": {"eV": 4.53, "percent_on_the_guest": 0}}}}, "HSE06": {"moments_and_shares": "Hirshfeld's and Voronoi's, in our DFT code", "nearest_atoms_of_the_replaced_atom_Å": {"O": [1.74, 1.74, 1.74, 1.74]}, "by_charge": {"+4": {"is_settled": false, "nearest_atoms_Å": {"O": [2.2, 2.35, 2.42, 2.47, 2.5, 2.57]}, "guest_off_its_site_Å": 2.21, "largest_move_of_a_host_atom_Å": 1.97, "the_cell's_moment_μB": 2, "moment_on_the_guest_μB": 0.01, "highest_filled_orbital": {"eV": 0.4, "percent_on_the_guest": 0}, "lowest_empty_orbital": {"eV": 3.28, "percent_on_the_guest": 1}}, "+3": {"is_settled": false, "nearest_atoms_Å": {"O": [2.16, 2.22, 2.35, 2.48, 2.64]}, "guest_off_its_site_Å": 2.04, "largest_move_of_a_host_atom_Å": 2.18, "the_cell's_moment_μB": 1, "moment_on_the_guest_μB": 0.0, "highest_filled_orbital": {"eV": 1.76, "percent_on_the_guest": 2}, "lowest_empty_orbital": {"eV": 4.27, "percent_on_the_guest": 1}}, "0": {"is_settled": false, "nearest_atoms_Å": {"O": [2.09, 2.13, 2.49, 2.5]}, "guest_off_its_site_Å": 1.67, "largest_move_of_a_host_atom_Å": 0.81, "the_cell's_moment_μB": 0, "highest_filled_orbital": {"eV": 1.13, "percent_on_the_guest": 1}, "lowest_empty_orbital": {"eV": 5.95, "percent_on_the_guest": 1}}, "-1": {"is_settled": false, "nearest_atoms_Å": {"O": [2.12, 2.16, 2.27, 2.48, 2.63]}, "guest_off_its_site_Å": 0.94, "largest_move_of_a_host_atom_Å": 1.2, "the_cell's_moment_μB": 1, "moment_on_the_guest_μB": 0.01, "highest_filled_orbital": {"eV": 1.28, "percent_on_the_guest": 1}, "lowest_empty_orbital": {"eV": 3.4, "percent_on_the_guest": 0}}, "-2": {"is_settled": false, "nearest_atoms_Å": {"O": [2.15, 2.15, 2.18, 2.19]}, "guest_off_its_site_Å": 0.25, "largest_move_of_a_host_atom_Å": 0.62, "the_cell's_moment_μB": 0, "highest_filled_orbital": {"eV": 1.49, "percent_on_the_guest": 1}, "lowest_empty_orbital": {"eV": 6.28, "percent_on_the_guest": 0}}}}, "DD-RSH-CAM": {"moments_and_shares": "Hirshfeld's and Voronoi's, in our DFT code", "nearest_atoms_of_the_replaced_atom_Å": {"O": [1.71, 1.71, 1.72, 1.72]}, "by_charge": {"+4": {"is_settled": false, "nearest_atoms_Å": {"O": [2.24, 2.32, 2.42, 2.46, 2.48, 2.56]}, "guest_off_its_site_Å": 2.21, "largest_move_of_a_host_atom_Å": 2.17, "the_cell's_moment_μB": 2, "moment_on_the_guest_μB": 0.0, "highest_filled_orbital": {"eV": 0.72, "percent_on_the_guest": 0}, "lowest_empty_orbital": {"eV": 6.94, "percent_on_the_guest": 2}}, "+3": {"is_settled": false, "nearest_atoms_Å": {"O": [2.12, 2.25, 2.34, 2.49]}, "guest_off_its_site_Å": 2.02, "largest_move_of_a_host_atom_Å": 2.3, "the_cell's_moment_μB": 1, "moment_on_the_guest_μB": -0.01, "highest_filled_orbital": {"eV": 2.05, "percent_on_the_guest": 2}, "lowest_empty_orbital": {"eV": 7.17, "percent_on_the_guest": 2}}, "-1": {"is_settled": false, "nearest_atoms_Å": {"O": [2.12, 2.13, 2.27, 2.51]}, "guest_off_its_site_Å": 0.96, "largest_move_of_a_host_atom_Å": 1.24, "the_cell's_moment_μB": 1, "moment_on_the_guest_μB": 0.01, "highest_filled_orbital": {"eV": 1.54, "percent_on_the_guest": 1}, "lowest_empty_orbital": {"eV": 7.1, "percent_on_the_guest": 1}}, "-2": {"is_settled": false, "nearest_atoms_Å": {"O": [2.17, 2.17]}, "guest_off_its_site_Å": 0.27, "largest_move_of_a_host_atom_Å": 0.64, "the_cell's_moment_μB": 0, "highest_filled_orbital": {"eV": 1.72, "percent_on_the_guest": 1}, "lowest_empty_orbital": {"eV": 9.13, "percent_on_the_guest": 0}}}}}, "structure": {"host": {"relaxed_in": "r²SCAN", "relaxed_by": "our DFT code", "cell": {"a": 4.988, "c": 5.674}, "sites": [["Ge", "3a", 0.4511, 0, "1/3"], ["O", "6c", 0.093, 0.6968, 0.4232]], "starting_structure": "a measured one from the Crystallography Open Database"}, "defect_in_r²SCAN": {"supercell_vectors_Å": [[-4.988, -8.639, 0.0], [-9.975, 0.0, 0.0], [0.0, 0.0, -11.349]], "the_16_nearest_atoms_from_the_guest_by_charge_Å": {"+4, not settled": [["O", -1.08, -1.93, -0.27], ["O", -0.03, 1.81, 1.53], ["O", 2.34, 0.24, 0.56], ["O", -0.33, -0.75, 2.38], ["O", -0.81, 1.68, -1.7], ["O", 1.56, 0.5, -1.98], ["Ge", 2.63, 1.37, -0.82], ["Ge", 0.16, 0.86, -2.99], ["Ge", 0.12, 0.88, 3.06], ["O", -2.03, -2.31, 1.06], ["O", -0.54, -0.74, -3.2], ["O", 1.38, -2.77, -1.34], ["O", 1.87, 2.88, -0.37], ["Ge", -0.2, -3.4, -0.81], ["Ge", 0.94, 3.26, 1.09], ["O", -3.04, -1.63, 1.05]], "+3, not settled": [["O", -0.31, -0.73, 2.07], ["O", -1.07, -1.88, -0.53], ["O", 0.01, 1.88, 1.44], ["O", 2.4, 0.23, 0.39], ["O", -0.75, 1.7, -1.82], ["O", 1.65, 0.51, -2.18], ["Ge", 0.11, 0.7, 2.86], ["O", -1.97, -2.21, 0.95], ["Ge", 2.66, 1.36, -0.97], ["Ge", 0.2, 0.86, -3.11], ["O", 1.45, -2.75, -1.5], ["Ge", -0.14, -3.34, -0.97], ["O", -0.5, -0.73, -3.36], ["O", 1.91, 2.88, -0.51], ["Ge", 1.0, 3.25, 0.98], ["O", -3.08, -1.74, 0.87]], "0, not settled": [["O", 0.02, 2.26, -0.42], ["O", -0.03, -2.24, 0.54], ["O", 2.44, -0.13, -0.68], ["O", 2.44, 0.17, 0.79], ["O", -2.39, -0.38, -1.18], ["O", -0.37, -1.55, -2.24], ["O", -2.43, 0.43, 1.33], ["O", -0.38, 1.63, 2.37], ["Ge", -2.05, -2.0, -1.84], ["Ge", -2.06, 2.06, 1.96], ["Ge", 0.51, 2.81, -2.04], ["Ge", 0.47, -2.77, 2.17], ["Ge", -3.59, 0.03, 0.06], ["O", -0.25, 1.76, -3.27], ["O", -0.27, -1.7, 3.4], ["Ge", 3.18, -1.76, -1.38]], "-1, not settled": [["O", 1.94, 0.39, 1.13], ["O", 1.93, -0.41, -1.17], ["O", -0.35, 2.25, -0.51], ["O", -0.34, -2.26, 0.47], ["O", -0.65, 1.61, 2.32], ["O", -0.66, -1.63, -2.38], ["O", -2.74, 0.39, 1.27], ["O", -2.76, -0.41, -1.34], ["Ge", 0.23, -2.78, 2.06], ["Ge", 0.22, 2.76, -2.11], ["Ge", -2.32, 2.01, 1.88], ["Ge", -2.33, -2.03, -1.92], ["Ge", 2.76, 1.88, 1.62], ["Ge", 2.75, -1.9, -1.67], ["O", -0.54, -1.79, 3.34], ["O", -0.55, 1.76, -3.38]], "-2, not settled": [["O", -1.4, -1.64, 0.5], ["O", -1.37, 1.68, -0.46], ["O", 1.37, -0.05, 1.85], ["O", 1.4, 0.12, -1.83], ["O", 1.62, -2.45, -0.62], ["O", 1.6, 2.52, 0.65], ["Ge", 1.89, -1.53, -2.15], ["O", -1.37, -1.9, -2.25], ["Ge", 1.86, 1.59, 2.18], ["Ge", -0.93, -2.61, 1.83], ["Ge", -0.91, 2.66, -1.78], ["O", -1.4, 1.98, 2.3], ["O", 0.82, -2.68, 2.22], ["O", 0.83, 2.75, -2.19], ["O", -3.59, -0.54, -1.33], ["O", -3.6, 0.62, 1.37]]}}}, "notes": {"on all the methods": ["Charges from +4 to −2 were calculated, in a supercell of 72 atoms whose images lie 10.0 Å apart. There, at one mean-value k-point, away from Γ, VASP relaxed 43 defect structures with PBEsol, and then, with r²SCAN, the best at each charge that the defect held. A relaxation stops, often at its first step in the second functional, once it is predicted to gain under 4 meV more in the first or 8 meV in the second (16 after its first step), and that gain is counted. One that runs out of steps may have up to 50 meV left. The size correction (after Kumagai and Oba) uses a static permittivity of 5.9 to 6.0 by axis.", "At a charge of +3 and +4 it has moved so far that it is really an interstitial beside a vacancy.", "Only the nearest neighbours are listed, so longer bonds may be left out.", "Every value leaves out spin–orbit coupling, which in r²SCAN hardly changes the host's gap.", "The host was relaxed with its symmetry kept. On a coarser k-mesh that both codes took, VASP's gap with the supercell's PAW files differs from our DFT code's in HSE06 by −0.032 eV (−0.6%), and in DD-RSH-CAM by −0.039 eV (−0.5%).", "DD-RSH-CAM's share of exact exchange comes from the electronic permittivity in r²SCAN, and wasn't made self-consistent.", "The search can miss a lower structure. In the quickest 59 settled defects of a random sample, twelve further random starting structures at each charge that they held lowered the least energy at some Fermi level by over 0.1 eV in 8, in r²SCAN's first supercell, and by up to 1.3 eV (26% of that gap). This record's search had no such random structures.", "To scale any error here, 0.1 eV is 1.8% of this crystal's gap in HSE06. The tests and other runs of ours that the methods' notes cite mostly used earlier builds of the programs."], "on r²SCAN": ["The band edges are HSE06's, by our DFT code, 5.5 eV apart, with the top placed by VASP. Aligned by the mean electrostatic potential, HSE06's valence-band top lies 0.88 eV below r²SCAN's, and its conduction-band bottom 0.37 eV above r²SCAN's, whose gap is 4.24 eV with the supercell's settings. Unless it is said below, a deep level stays put while those edges move, so its depth changes by that edge's shift.", "The defect's levels aren't settled, since at a charge of +2 a rearrangement reached the far half of the cell. Started from the same rearrangement, the perfect supercell gains nothing that matters in PBEsol, so the rearrangement is the defect's own, and reaches too far for this cell.", "The study goes on without counting those runs of the defect, so none of the numbers below is settled.", "At a charge of −2, it has 4 O at 2.21 to 2.30 Å, where Ge had 4 O at 1.75 Å. At a charge of −1, with one unpaired electron and 91% of the atoms' spin on two O, it has 4 O at 2.28 to 2.33 Å, where Ge had 4 O at 1.75 Å, and lies 1.1 Å off the site, and 2 O atoms have moved 1.0 Å away from the defect's site. At a charge of 0, it has 7 O at 2.30 to 2.80 Å, where Ge had 4 O at 1.75 Å, and lies 1.4 Å off the site, and 2 O atoms have moved 1.0 Å away from the defect's site, and two O have formed a bond of 1.50 Å. At a charge of +3, with one unpaired electron and 83% of the atoms' spin on two O, it has 5 O at 2.21 to 2.60 Å, where Ge had 4 O at 1.75 Å (of which 2 O are now 3.11 to 3.65 Å away), and lies 2.1 Å off the site, and one O atom has moved 2.1 Å off its site, and two O have formed a bond of 1.20 Å. At a charge of +4, with two unpaired electrons and 90% of the atoms' spin on three O, it has 6 O at 2.23 to 2.57 Å, where Ge had 4 O at 1.75 Å (of which 2 O are now 3.25 to 3.60 Å away), and lies 2.2 Å off the site, and one O atom has moved 1.9 Å off its site, and two O have formed a bond of 1.22 Å.", "Where the energy is below zero, the defect would form until it had moved the Fermi level.", "At a charge of 0 the defect can capture an electron from the conduction-band bottom, which frees 2.89 eV. Its luminescence isn't settled, since its levels aren't, so these numbers are only for information. The atoms then move, by 6.3 amu^½ Å in mass-weighted distance, and give 3.04 eV to phonons, which is more than that, so it gives off no light. Of that relaxation, 0.10 eV is the correction for the cell's size, mostly for the ions' polarisation beyond it. The motion and its forces are only those within the cell. By the forces that set off that motion, the phonons' mean energy is 33 meV, and so the Huang–Rhys factor is 93. The two states' parabolas cross 0.00 eV up, which is the classical barrier to capture without light. Any error in HSE06's gap passes into these energies.", "At a charge of +2 at least one starting structure didn't settle, or moved atoms too far out for this cell, and is left out. At a charge of −2 even the tetrahedra far from the defect turn, though they keep their bonds, so the energy there depends more than usual on the cell's size.", "These further numbers aren't settled. Another state at a charge of +2 isn't counted, since a rearrangement reached the far half of the cell. If it is counted, then by r²SCAN's own states, at +4, +3, +2, +1, 0, −1 and −2, the uncounted state at a charge of +2 misses being stable by 0.45 eV.", "The chemical potentials rest on energies at 0 K in r²SCAN, by our DFT code, of the elements, the host and any competing phases, each relaxed within its symmetry and searched for lower magnetic states in small cells. Those phases were picked from lists of known and predicted crystals by earlier calculations and learned potentials' estimates, so one may have been missed. Unmeasured cells that seem to be only the host with a little of the guest weren't counted.", "By these energies, which may misrank them, this crystal lies at least 57 meV per atom above another form of its formula. Competing phases that are at least four fifths that formula were raised by as much for that part of their atoms, or that difference would count many times over.", "This Ca has no valence electron left to give once the defect's charge is −2, so at 0 the further holes are on the host's atoms."], "on HSE06": ["The defect's levels aren't settled, since at a charge of +2 a rearrangement reached the far half of the cell. Started from the same rearrangement, the perfect supercell gains nothing that matters in PBEsol, so the rearrangement is the defect's own, and reaches too far for this cell. The study goes on without counting those runs of the defect, so none of the numbers below is settled.", "Our DFT code then relaxed the perfect cell and 13 of the defect's structures in HSE06, on the same lattice. The perfect cell's atoms moved by up to 0.06 Å, which gained 0.86 eV, and the defect's structures were given the same moves beforehand. The valence-band top and the gap of 5.58 eV are HSE06's by our DFT code for the crystal's own cell, whose atoms were relaxed likewise, but on a k-mesh and with its symmetry kept. That widened the gap by 0.10 eV.", "At each structure's end our DFT code searched for a lower electronic state, with the net spin free. The atoms were held in that search, so it can miss a state that is lower only once they have moved. For the states that count it found none more than 0.03 eV lower.", "At a charge of +4 the defect was also relaxed from the structure and spin that it has in DD-RSH-CAM, which gave the state that counts, whose gain on relaxing is from there. At a charge of +3 the defect was also relaxed from the structure and spin that it has in DD-RSH-CAM, which gave no clearly lower state that it holds tightly. At a charge of +2 the defect was also relaxed from the structure and spin that it has in DD-RSH-CAM, which gave no clearly lower state that it holds tightly. At a charge of 0 the defect was also relaxed from the structure and spin that it has in DD-RSH-CAM, which gave the state that counts, whose gain on relaxing is from there. At a charge of −1 the defect was also relaxed from the structure and spin that it has in DD-RSH-CAM, which gave the state that counts, whose gain on relaxing is from there.", "At a charge of −2, it has 4 O at 2.15 to 2.19 Å, where Ge had 4 O at 1.72 Å. At a charge of −1, with one unpaired electron and 86% of the atoms' spin on one O, it has 4 O at 2.12 to 2.48 Å, where Ge had 4 O at 1.72 Å, and lies 0.9 Å off the site, and one O atom has moved 1.2 Å away from the defect's site. At a charge of 0, it has 4 O at 2.09 to 2.50 Å, where Ge had 4 O at 1.72 Å (of which 2 O are now 2.66 to 3.05 Å away), and lies 1.7 Å off the site, and 4 O atoms have moved 0.6 to 0.8 Å off their sites, and two O have formed a bond of 1.48 Å. At a charge of +3, with one unpaired electron and 97% of the atoms' spin on three O, it has 4 O at 2.16 to 2.48 Å, where Ge had 4 O at 1.72 Å (of which 2 O are now 3.22 to 3.58 Å away), and lies 2.0 Å off the site, and one O atom has moved 2.2 Å off its site, and two O have formed a bond of 1.17 Å. At a charge of +4, with two unpaired electrons and 95% of the atoms' spin on four O, it has 6 O at 2.20 to 2.57 Å, where Ge had 4 O at 1.72 Å (of which 2 O are now 3.39 to 3.57 Å away), and lies 2.2 Å off the site, and one O atom has moved 2.0 Å off its site, and two O have formed a bond of 1.17 Å.", "The defect's own relaxation in HSE06 gained 0.46 eV at +4, 0.27 eV at +3, 0.46 eV at +2, 0.22 eV at +1, 0.11 eV at 0, 0.09 eV at −1 and 0.40 eV at −2.", "Its luminescence isn't settled, since its levels aren't, so these numbers are only for information. The atoms then move, by 10.6 amu^½ Å in mass-weighted distance, and give 1.02 eV to phonons, so the emission peaks at 1.94 eV. Of that relaxation, 0.30 eV is the correction for the cell's size, mostly for the ions' polarisation beyond it. The motion and its forces are only those within the cell. By the forces that set off that motion, the phonons' mean energy is 44 meV, and so the Huang–Rhys factor is 23. That makes the band 0.50 eV wide at half its height in the cold, and 0.60 eV at 300 K. The two states' parabolas cross 0.93 eV up, which is the classical barrier to capture without light. Any error in HSE06's gap passes into these energies.", "At a charge of +2 at least one starting structure didn't settle, or moved atoms too far out for this cell, and is left out.", "These further numbers aren't settled. Another state at a charge of +2 isn't counted, since a rearrangement reached the far half of the cell before the hybrid's own relaxation. If it is counted, then by HSE06's own states, at +4, +3, +2, +1, 0, −1 and −2, the uncounted state at a charge of +2 misses being stable by 0.91 eV.", "This Ca has no valence electron left to give once the defect's charge is −2, so at 0 the further holes are on the host's atoms."], "on DD-RSH-CAM": ["The defect's levels aren't settled, since at a charge of +2 a rearrangement reached the far half of the cell. Started from the same rearrangement, the perfect supercell gains nothing that matters in PBEsol, so the rearrangement is the defect's own, and reaches too far for this cell. The study goes on without counting those runs of the defect, so none of the numbers below is settled.", "Our DFT code then relaxed the perfect cell and 13 of the defect's structures in DD-RSH-CAM, on the same lattice. The perfect cell's atoms moved by up to 0.12 Å, which gained 3.44 eV, and the defect's structures were given the same moves beforehand. The valence-band top and the gap of 8.38 eV are DD-RSH-CAM's by our DFT code for the crystal's own cell, whose atoms were relaxed likewise, but on a k-mesh and with its symmetry kept. That widened the gap by 0.43 eV. DD-RSH-CAM's share of exact exchange falls from 100% at short range to 34% at long range, which is the inverse of the crystal's electronic permittivity, and is half way between at 0.3 Å.", "At each structure's end our DFT code searched for a lower electronic state, with the net spin free. The atoms were held in that search, so it can miss a state that is lower only once they have moved. For the states that count it found none more than 0.03 eV lower.", "At a charge of +4 the defect was also relaxed from the structure and spin that it has in HSE06, which gave no clearly lower state that it holds tightly. At a charge of +3 the defect was also relaxed from the structure and spin that it has in HSE06, which gave no clearly lower state that it holds tightly. At a charge of +2 the defect was also relaxed from the structure and spin that it has in HSE06, which gave no clearly lower state that it holds tightly. At a charge of 0 the defect was also relaxed from the structure and spin that it has in HSE06, which gave no clearly lower state that it holds tightly. At a charge of −1 the defect was also relaxed from the structure and spin that it has in HSE06, which gave no clearly lower state that it holds tightly.", "That puts (+4/+3) 4.81 eV, (+3/0) 3.35 eV, (0/−1) 2.89 eV and (−1/−2) 2.49 eV below HSE06's conduction-band bottom.", "At a charge of −1, with one unpaired electron and 92% of the atoms' spin on one O, it has 4 O at 2.12 to 2.51 Å, where Ge had 4 O at 1.70 Å, and lies 1.0 Å off the site, and one O atom has moved 1.2 Å away from the defect's site. At a charge of +3, with one unpaired electron and 97% of the atoms' spin on three O, it has 4 O at 2.12 to 2.49 Å, where Ge had 4 O at 1.70 Å (of which 2 O are now 3.37 to 3.76 Å away), and lies 2.0 Å off the site, and one O atom has moved 2.3 Å off its site, and two O have formed a bond of 1.17 Å. At a charge of +4, with two unpaired electrons and 97% of the atoms' spin on four O, it has 6 O at 2.24 to 2.56 Å, where Ge had 4 O at 1.70 Å (of which 2 O are now 3.62 to 3.80 Å away), and lies 2.2 Å off the site, and one O atom has moved 2.2 Å off its site, and two O have formed a bond of 1.16 Å.", "The defect's own relaxation in DD-RSH-CAM gained 1.36 eV at +4, 1.32 eV at +3, 1.29 eV at +2, 0.59 eV at +1, 0.86 eV at 0, 1.19 eV at −1 and 0.77 eV at −2.", "At a charge of +2 the defect can capture a hole from the valence-band top, which frees 4.48 eV. Its luminescence isn't settled, since its levels aren't, so these numbers are only for information. Of that relaxation, 1.20 eV is the correction for the cell's size, mostly for the ions' polarisation beyond it. The motion and its forces are only those within the cell. An atom moves by 1.5 Å or more, even to the nearest copy of the final structure. By the forces that set off that motion, the phonons' mean energy is 61 meV, and so the Huang–Rhys factor is 48. That makes the band 1.00 eV wide at half its height in the cold, and 1.10 eV at 300 K. The two states' parabolas cross 0.19 eV up, which is the classical barrier to capture without light. Any error in DD-RSH-CAM's gap passes into these energies. This capture is at the level (+3/+2), 4.48 eV above the valence-band top and 3.90 eV below the conduction-band bottom. That isn't among the levels above, since the state at a charge of +2 misses being stable by 0.31 eV where it comes nearest. In that state, it has 5 O at 2.11 to 2.46 Å, where Ge had 4 O at 1.70 Å (of which 2 O are now 2.62 to 2.92 Å away), and lies 2.1 Å off the site, and one O atom has moved 2.3 Å off its site, and two O have formed a bond of 1.38 Å.", "At a charge of +2 at least one starting structure didn't settle, or moved atoms too far out for this cell, and is left out.", "These further numbers aren't settled. Another state at a charge of +2 isn't counted, since a rearrangement reached the far half of the cell before the hybrid's own relaxation. If it is counted, then by DD-RSH-CAM's own states, at +4, +3, +2, +1, 0, −1 and −2, the uncounted state at a charge of +2 misses being stable by 1.17 eV."]}, "run_times": ["HSE06 single point, with a search for lower states, in our DFT code, 2 runs (72 atoms): 205 to 830 s each on 8 vCPUs (AMD EPYC, Intel Xeon).", "HSE06 relaxation, with a search for lower states, in our DFT code, 16 runs (72 atoms): 194 to 4,534 s each on 8 vCPUs (AMD EPYC, Intel Xeon).", "HSE06 band edges of the host in our DFT code (9 atoms): 13 s on 16 vCPUs (AMD EPYC).", "HSE06 relaxation of the host's own cell in our DFT code (9 atoms): 27 s on 8 vCPUs (AMD EPYC).", "HSE06 band edges of the host in our DFT code (9 atoms): 71 s on 8 vCPUs (Intel Xeon).", "DD-RSH-CAM single point, with a search for lower states, in our DFT code, 2 runs (72 atoms): 363 to 1,262 s each on 8 vCPUs (AMD EPYC, Intel Xeon).", "DD-RSH-CAM relaxation, with a search for lower states, in our DFT code, 15 runs (72 atoms): 320 to 16,528 s each on 8 vCPUs (AMD EPYC, Intel Xeon).", "DD-RSH-CAM band edges of the host in our DFT code (9 atoms): 24 s on 16 vCPUs (AMD EPYC).", "DD-RSH-CAM relaxation of the host's own cell in our DFT code (9 atoms): 123 s on 8 vCPUs (Intel Xeon).", "DD-RSH-CAM band edges of the host in our DFT code (9 atoms): 52 s on 8 vCPUs (Intel Xeon)."]}